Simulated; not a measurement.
{"formula": "Sr3Ga3Ge2TaO14", "space_group": "P321", "property": "relaxed structure and formation energy", "method": {"name": "r²SCAN", "program": "dft", "known_error": "On oxides and halides in our tests, it missed measured formation enthalpies by 0.07 eV per atom and volumes by 1% on average. Its competing phases and elements may have used one too. Put on one zero, their energies agreed within 0.13 meV per atom in nine of ten, but about one magnetic run in fifty ended in another state."}, "notes": ["A learned potential took the relaxation's first steps, and DFT finished it. No distortion of lower symmetry was looked for, except any that an order of spins or orbitals brings, so the crystal may be unstable against one.", "The values with spin–orbit coupling rest on a further run, with no atom moved. All the others leave it out.", "The hull is built from a list of measured and predicted phases of these elements, in the same method. Most of those were relaxed by a learned potential and then loosely by DFT, which in a few left the potential's cell as it was.", "In our tests the cohesive energies of 22 transition metals missed by 0.4 eV per atom on average, and a compound carries its elements' errors in proportion.", "A label such as O1 counts that element's sites, in the structure's order.", "Our list of phases has no other structure of this formula, so none was compared.", "In a wide-gap oxide of Ti, V, Nb, Ta, Mo or W, the gap in r²SCAN is typically 0 to 15% below the measured edge of absorption, by our tests."], "values": {"formation_energy_eV_per_atom": -2.6, "energy_above_hull_meV_per_atom": 0, "cohesive_energy_eV_per_atom": 5.62, "band_gap_eV": 4.28, "gap_is_direct": false, "least_direct_gap_eV": 4.34, "density_g_per_cm3": 5.43, "volume_Å3_per_atom": 13.58, "magnetic_order": "none", "formation_energy_with_spin_orbit_eV_per_atom": -2.599, "band_gap_with_spin_orbit_eV": 4.27, "least_direct_gap_with_spin_orbit_eV": 4.33, "dimensions_of_bonding": 3, "is_polar": false, "nearest_neighbours_Å": {"Ge–O": 1.71, "Ga–O": 1.83, "Ta–O": 1.99, "Sr–O": 2.51}, "neighbours": {"Sr": "8 O at 2.51 to 2.92 Å", "Ga": "4 O (2 at 1.83 and 2 at 1.87 Å) [GaO₄ tetrahedron, angles 102 to 129°]", "Ge": "4 O (1 at 1.71 and 3 at 1.77 Å) [GeO₄ tetrahedron, angles 103 to 115°]", "Ta": "6 O at 1.99 Å [TaO₆ octahedron, angles 86 to 99°]", "O1": "1 Ge at 1.71 Å and 3 Sr at 2.70 Å", "O2": "1 Ga at 1.83 Å, 1 Ta at 1.99 Å (Ga–O–Ta 119°) and 1 Sr at 2.51 Å", "O3": "1 Ge at 1.77 Å, 1 Ga at 1.87 Å (Ge–O–Ga 125°) and 2 Sr at 2.57 and 2.92 Å"}, "shortest_distances_of_other_pairs_Å": {"Ga–Ge": 3.22, "Ga–Ta": 3.3, "Sr–Ge": 3.47, "Sr–Ta": 3.57, "Ga–Ga": 3.61, "Sr–Ga": 3.75}, "lowest_mixture_of_other_formulas": [{"formula": "Sr2Ga2GeO7", "space_group": "P2_1", "share_of_atoms": 0.522, "formation_energy_eV_per_atom": -2.516, "structure_is_from": "our own calculations"}, {"formula": "SrGa2Ge2O8", "space_group": "P2_1/c", "share_of_atoms": 0.283, "formation_energy_eV_per_atom": -2.207, "structure_is_from": "the Materials Project"}, {"formula": "SrTa2O6", "space_group": "Pnma", "share_of_atoms": 0.196, "formation_energy_eV_per_atom": -3.296, "structure_is_from": "the Materials Project"}], "energy_above_that_mixture_meV_per_atom": -18}, "structure": {"cell": {"a": 8.395, "c": 5.118}, "sites": [["Sr", "3e", 0.4248, 0, 0], ["Ga", "3f", 0.7516, 0, 0.5], ["Ge", "2d", "1/3", "2/3", 0.4688], ["Ta", "1a", 0, 0, 0], ["O", "2d", "1/3", "2/3", 0.8038], ["O", "6g", 0.0905, 0.2183, 0.7674], ["O", "6g", 0.1589, 0.6951, 0.3204]], "relaxed_in": "r²SCAN", "before_relaxation": {"source": "a calculated one from the Materials Cloud three-dimensional crystals database, as copied in the data set Massive Atomic Diversity", "space_group": "P321", "cell": {"a": 8.359, "c": 5.107}, "sites": [["Sr", "3e", 0.4247, 0, 0], ["Ga", "3f", 0.7528, 0, 0.5], ["Ge", "2d", "1/3", "2/3", 0.4679], ["Ta", "1a", 0, 0, 0], ["O", "2d", "1/3", "2/3", 0.805], ["O", "6g", 0.0873, 0.2188, 0.767], ["O", "6g", 0.1576, 0.6945, 0.3152]]}}, "notes_on_the_results": {"notes": ["Through its 8 O, Sr shares edges with 4 Sr, 2 Ge and 1 Ta, and corners with 6 Ga and 2 Ge. Through its 4 O, Ga shares corners with 6 Sr, 2 Ge and 2 Ta. Through its 4 O, Ge shares edges with 3 Sr, and corners with 3 Sr and 3 Ga. Through its 6 O, Ta shares edges with 3 Sr, and corners with 6 Ga.", "The formation energy is relative to fcc Sr (ferromagnetic in r²SCAN, unlike the real metal; the moments lower that metal by about 8 meV per Sr atom), α-Ga, diamond Ge, bcc Ta and O₂ molecules.", "No moments survive from a start with parallel spins.", "The band gap is indirect, from a point near k = (0, 0, 0.37) to Γ. The least direct gap lies at Γ. Here k is in the reciprocal axes of the conventional cell."]}, "run_times": {"relaxation_and_ground_state": ["The learned potential PET-MAD, first guess at the structure, which DFT may not use (23 atoms): 26 s on 4 vCPUs (AMD EPYC).", "r²SCAN single point, 2 runs (23 atoms, 36 k-points): 16 s and 31 s (spin-polarised) on 4 vCPUs (AMD EPYC).", "r²SCAN single point (23 atoms, 180 k-points): 12 s on 16 vCPUs (AMD EPYC).", "r²SCAN relaxation (23 atoms, 36 k-points, 5 steps): 12 s on 16 vCPUs (AMD EPYC).", "r²SCAN single point with band energies (23 atoms, 36 k-points, bands at 58 k-points): 16 s on 16 vCPUs (AMD EPYC).", "r²SCAN single point with band energies (23 atoms, 36 k-points, bands at 13 k-points): 23 s on 4 vCPUs (AMD EPYC).", "r²SCAN+SOC single point with band energies (23 atoms, 36 k-points, bands at 10 k-points): 29 s on 16 vCPUs (AMD EPYC).", "Together these used 25 vCPU-minutes."]}}